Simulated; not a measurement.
{"formula": "BaCa3Se4", "space_group": "P6_3/mmc", "property": "lattice thermal conductivity", "of": {"temperature_K": 300}, "method": {"name": "the phonons' Boltzmann equation with three-phonon, four-phonon and isotope scattering, and wave-like tunnelling between branches, on forces from r²SCAN+rVV10", "program": "The DFT code, phono3py 4.13 and FourPhonon 1.3, with our own scripts for the force constants", "known_error": "In our test of r²SCAN near 300 K on 44 crystals that are bonded in three dimensions, it lay typically 13% above single crystals' measured values and 50% above polycrystals', and one in ten was off by a factor of 2."}, "notes": ["Ba and Ca are ordered here on sites with like surroundings, over which a real sample may mix them at random. The conductivity is the ordered model's. Scattering by disorder is left out, so the disordered alloy's may be several times lower, above all where it mixes unlike masses.", "The conductivity is a mean over directions, for the perfect lattice as it is at 0 K, whether or not that survives to this temperature.", "The force constants were fitted to the forces in 54 randomly displaced supercells, with Born charges found by perturbation theory with r²SCAN.", "The strongest bonds set the cubic forces' share, which says little of a loosely held atom.", "The carriers' medians are weighted by the heat that each mode carries, and that of the free path needn't be the product of the other two. These medians follow whichever modes still carry the heat, so more scattering can raise them.", "Branches are counted from the lowest at each wavevector.", "The phonons' mesh has 507 wavevectors, and a listed mode's share of the heat is that of all its equivalent wavevectors together. The modes nearest Γ also stand for the longer waves that the mesh misses, so their shares, and those of the lowest frequencies, depend on the mesh.", "Tunnelling between branches is in the conductivity, and is left out of the shares of the heat and of the medians.", "An element's sites are numbered in the order in which the structure lists them.", "Wavevectors q are in the reciprocal axes of the conventional cell.", "The remaining notes are on the crystal's structure and ground state.", "The gap in r²SCAN+rVV10 is typically 20 to 30% too narrow, by our tests."], "structure": {"cell": {"a": 4.267, "c": 28.421}, "sites": [["Ba", "2c", "1/3", "2/3", 0.25], ["Ca", "2a", 0, 0, 0], ["Ca", "4f", "1/3", "2/3", 0.6181], ["Se", "4e", 0, 0, 0.1768], ["Se", "4f", "1/3", "2/3", 0.0591]], "relaxed_in": "r²SCAN+rVV10", "starting_structure": "a calculated one from the Alexandria database"}, "values": {"conductivity_W_per_m_K": 4.8, "conductivity_by_axis_W_per_m_K": {"a": 5.1, "b": 5.1, "c": 4.0}, "isotopically_pure_conductivity_W_per_m_K": 5.0, "conductivity_in_100_nm_grains_W_per_m_K": 3.5, "conductivity_by_axis_within_one_100_nm_grain_W_per_m_K": {"a": 3.9, "b": 3.9, "c": 2.7}, "frequency_below_which_heat_is_carried_in_100_nm_grains_cm-1": {"50%": 82, "90%": 130}, "percent_of_heat_by_the_lowest_three_branches_in_100_nm_grains": 22, "lattice_thermal_diffusivity_mm2_per_s": 3.4, "isochoric_heat_capacity_MJ_per_m3_K": 1.42, "heat_carriers": {"median_free_path_nm": 19, "median_speed_km_per_s": 1.9, "median_lifetime_ps": 12, "percent_of_heat_capacity_that_carries_half_the_heat": 5.0}, "frequency_below_which_heat_is_carried_cm-1": {"50%": 71, "90%": 124}, "percent_of_heat_by_frequency_cm-1": {"0 to 20": 8, "20 to 40": 19, "40 to 60": 14, "60 to 80": 16, "80 to 100": 18, "100 to 120": 14, "120 to 140": 6, "140 to 160": 2, "over 160": 4}, "percent_of_heat_by_branch": {"1": 10, "2": 7, "3": 15, "4": 4, "5": 9, "6": 6, "7 to 48": 48}, "modes_that_carry_the_most_heat": [{"branch": 3, "at": "q = (0, 0, 1/3)", "equivalent_wavevectors": 2, "frequency_cm-1": 18, "speed_km_per_s": 4.6, "lifetime_ps": 270, "percent_of_heat": 5.2}, {"branch": 3, "at": "q = (1/13, 0, 0)", "equivalent_wavevectors": 6, "frequency_cm-1": 30, "speed_km_per_s": 4.2, "lifetime_ps": 42, "percent_of_heat": 3.9}, {"branch": 1, "at": "q = (1/13, 0, 1/3)", "equivalent_wavevectors": 12, "frequency_cm-1": 21, "speed_km_per_s": 2.6, "lifetime_ps": 42, "percent_of_heat": 2.5}, {"branch": 5, "at": "q = (1/13, 0, 1/3)", "equivalent_wavevectors": 12, "frequency_cm-1": 36, "speed_km_per_s": 4.3, "lifetime_ps": 16, "percent_of_heat": 2.4}, {"branch": 3, "at": "q = (1/13, 0, 1/3)", "equivalent_wavevectors": 12, "frequency_cm-1": 26, "speed_km_per_s": 2.5, "lifetime_ps": 62, "percent_of_heat": 2.0}, {"branch": 1, "at": "q = (1/13, 0, 0)", "equivalent_wavevectors": 6, "frequency_cm-1": 17, "speed_km_per_s": 2.4, "lifetime_ps": 66, "percent_of_heat": 2.0}, {"branch": 2, "at": "q = (1/13, 0, 1/3)", "equivalent_wavevectors": 12, "frequency_cm-1": 21, "speed_km_per_s": 2.6, "lifetime_ps": 28, "percent_of_heat": 1.6}, {"branch": 6, "at": "q = (0, 0, 1/3)", "equivalent_wavevectors": 2, "frequency_cm-1": 36, "speed_km_per_s": 4.3, "lifetime_ps": 69, "percent_of_heat": 1.1}], "heat_capacity_weighted_anharmonic_linewidth_percent_of_frequency": 0.97, "cubic_forces_at_classical_thermal_displacements_percent_of_harmonic": 18, "four_phonon_percent_of_heat_carrying_phonons_scattering": 9, "tunnelling_percent_of_conductivity": 4}, "ground_state": {"method": "r²SCAN+rVV10", "program": "dft", "energy_above_hull_meV_per_atom": 37, "magnetic_order": "none"}, "notes_on_the_results": {"notes": ["The conductivity would be 11% higher without four-phonon scattering, and unchanged in the relaxation-time approximation.", "Our own correction for the longest sound waves, which phono3py's mesh samples poorly, gives 6% of the conductivity.", "The grains' walls are taken to scatter every phonon. The conductivity in grains includes 0.20 W/(m K) of tunnelling, which was calculated again with the walls' scattering added to the modes' widths. The values by axis within one grain include tunnelling.", "Tunnelling isn't calculated again for the mean values without four-phonon scattering and with one isotope of each element, but is held at 0.20 W/(m K).", "By the fitted force constants, the lowest optical mode at Γ is 34 cm⁻¹, moving the atoms mostly perpendicular to c, with 46% of its kinetic energy on Ba, 44% on Se (38% on Se1) and 10% on Ca (10% on Ca2); and the lowest mode of the waves that double the cell, at A, is 18 cm⁻¹, moving the atoms mostly perpendicular to c, with 55% of its kinetic energy on Se (28% on Se1 and 27% on Se2), 25% on Ba and 21% on Ca (14% on Ca2). Under 40 cm⁻¹ the fit can be off by tens of cm⁻¹, and can hide a weak instability. A mode can be low because its atoms are heavy, so these shares needn't show which atom is held most loosely.", "A separate calculation of its harmonic spectrum, by frozen waves, found no imaginary mode at its own wavevectors."]}, "run_times": {"this_property": ["Drawing of randomly displaced supercells: 1 s on 4 vCPUs (AMD EPYC).", "r²SCAN+rVV10 single point, 58 runs: from 14 s (64 atoms, 6 k-points) to 58 s (80 atoms, 12 k-points) on 16 vCPUs (AMD EPYC), summing to 24 min.", "r²SCAN DFPT permittivity and Born charges with their ground state (16 atoms, 27 k-points, further k-points of its own for the field's response): 34 s on 16 vCPUs (AMD EPYC).", "phono3py and FourPhonon, phonon Boltzmann transport with three-phonon scattering and randomly sampled four-phonon processes, after a fit of force constants to given forces (16 atoms, 507 three-phonon q-points): 4.2 min on 16 vCPUs (AMD EPYC).", "Together these used 7.8 vCPU-hours."]}}